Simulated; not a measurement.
{"formula": "Ho2CoGe2", "space_group": "C2/m", "property": "orbital make-up of the electronic states", "method": {"name": "r²SCAN, with Löwdin's projections of the states", "program": "our DFT code", "known_error": "In our tests on 61 crystals, our DFT code and VASP agreed within 0.05 eV on a centre and 1 point on a share nine times in ten, but another choice of orbitals often changes a share by 10 to 60% of itself, and typically moves a centre by 0.1 eV, or by 0.3 for an early metal's d and 0.7 for a metal's p."}, "notes": ["Our DFT code projects the states on free atoms' orbitals, made orthogonal by Löwdin's method, and our own script averages over energy, so counts and shares are approximate.", "A shell's centre is the mean energy of the middle 80% of its filled states, over all its element's atoms, and its marks are the means around their 10% and 90% points. Its count includes its share of the bonds, so a formally empty shell has one too.", "Energies are from the Fermi level, and states are counted down to −12 eV, or −17 for Ho 5d, Ge 4s and Ge 4p. A shell may have gaps between its marks, so its centre is a mean and needn't be a level. Weight in a distant band can pull a mark far out, and the centre too.", "Densities of states are of both spins, and are converged to about 5%, except beside narrow peaks and in dips. Those at the Fermi level are averaged over about 0.1 eV, so beside a steep edge they take in its tail.", "The rest of the states lies in shells that aren't named, such as most elements' outer s, or in no orbital, as between the atoms. Most metals' empty p shells aren't projected on, so their neighbours' counts and shares take in part of that weight.", "The d shell of Ho is wide enough to take in part of the neighbours' states, so its weight in the filled states and at the Fermi level can be too high.", "The remaining notes are on the crystal's structure and ground state.", "Ho is calculated as trivalent, with its 4f electrons held in the core, so their moment and levels are left out. Its PAW file is pslibrary's, regenerated with an added f projector that was set by agreement with VASP.", "r²SCAN puts the magnetic metals Cr, Fe and Co too low in energy beside many of their compounds, so one that has been made can seem unstable, most of all where that element is among its competing phases.", "r²SCAN can give a metal moments that are too large, or that the real one lacks, and can choose the wrong order."], "caution": "The crystal's structure or ground state is in some doubt; see the notes after the results.", "structure": {"cell": {"a": 10.379, "b": 4.201, "c": 10.105, "beta": 118.6}, "sites": [["Ho", "4i", 0.0059, 0, 0.3329], ["Ho", "4i", 0.1849, 0, 0.1067], ["Co", "4i", 0.2726, 0, 0.6313], ["Ge", "4i", 0.3472, 0, 0.4306], ["Ge", "4i", 0.4867, 0, 0.1262]], "relaxed_in": "r²SCAN", "starting_structure": "a calculated one from the Materials Project"}, "values": {"filled_shells": {"Ho 5d": {"electrons_per_atom": 2.2, "centre_eV": -2.48, "lower_mark_eV": -7.6, "upper_mark_eV": -0.4}, "Co 3d": {"electrons_per_atom": 7.9, "centre_eV": -1.91, "lower_mark_eV": -3.4, "upper_mark_eV": -0.7}, "Ge 4s": {"electrons_per_atom": 1.3, "centre_eV": -8.97, "lower_mark_eV": -10.3, "upper_mark_eV": -5.7}, "Ge 4p": {"electrons_per_atom": 3.1, "centre_eV": -2.9, "lower_mark_eV": -5.3, "upper_mark_eV": -1.0}}, "states_at_the_fermi_level_per_eV_per_atom": 0.57, "mean_states_per_eV_per_atom_in_ranges_from_the_fermi_level": {"−1.5 to 0 eV": 0.78, "−0.3 to 0 eV": 0.48, "0 to 0.3 eV": 0.57, "0 to 1.5 eV": 0.54}, "shares_at_the_fermi_level_percent": {"Ho 5d": 55, "Co 3d": 25, "Ge 4p": 13, "Ge 4s": 1, "the rest": 6}, "states_at_the_fermi_level_per_eV_per_atom_of_its_element": {"Ho 5d": 0.78, "Co 3d": 0.7, "Ge 4s": 0.017, "Ge 4p": 0.19}}, "ground_state": {"method": "r²SCAN", "program": "our DFT code", "energy_above_hull_meV_per_atom": 7, "magnetic_order_without_4f_moments": "antiferromagnetic", "kind_of_order_is_decided_in_this_method": false}, "notes_on_the_results": {"notes": ["Within 1.5 eV of the Fermi level the density of states, per eV and atom and averaged over about 0.1 eV, is highest (1.51) at −1.05 eV. It stays above half of that from −1.23 to −0.68 eV. Within 1.5 eV of the Fermi level it is lowest (0.34) at +0.65 eV.", "The remaining notes are on the crystal's structure and ground state.", "The magnetic order is undecided, since the lowest states are too close to rank with confidence."]}, "run_times": {"this_property": ["Our DFT code, r²SCAN single point with density of states (20 atoms, 324 k-points, 1,792-point k-mesh for the density of states, spin-polarised): 5.2 min on 16 vCPUs (AMD EPYC)."]}}